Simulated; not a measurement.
{"formula": "SrMnS2", "space_group": "P2_1/c", "property": "relaxed structure and formation energy", "method": {"name": "r²SCAN", "program": "dft", "known_error": "On compounds other than oxides and halides in our tests, it missed measured formation enthalpies by 0.06 eV per atom and volumes by 1.6% on average. Its competing phases and elements may have used any of our builds. Put on one zero, their energies agreed within 0.13 meV per atom in nine of ten, but about one magnetic run in fifty ended in another state."}, "notes": ["A learned potential took the relaxation's first steps, and DFT finished it. No distortion of lower symmetry was looked for, except any that an order of spins or orbitals brings, so the crystal may be unstable against one.", "The hull is built from a list of measured and predicted phases of these elements, in the same method. Most of those were relaxed by a learned potential and then loosely by DFT, which in a few left the potential's cell as it was.", "In our tests the cohesive energies of 22 transition metals missed by 0.4 eV per atom on average, and a compound carries its elements' errors in proportion.", "A label such as S1 counts that element's sites, in the structure's order.", "Our list of phases has no other structure of this formula, so none was compared.", "A non-collinear magnetic order, of which none was calculated, may be lower.", "Its gap is called direct or indirect in the zone of the magnetic cell, which is twice as large as the crystal's primitive cell and folds its bands.", "r²SCAN can choose the wrong magnetic order, or give one to a crystal that really has none."], "caution": "Some of these results are doubtful; see the notes after them.", "values": {"formation_energy_eV_per_atom": -1.762, "energy_above_hull_meV_per_atom": 31, "cohesive_energy_eV_per_atom": 4.49, "band_gap_eV": 2.34, "gap_is_direct": true, "least_direct_gap_eV": 2.34, "density_g_per_cm3": 3.68, "volume_Å3_per_atom": 23.32, "magnetic_order": "antiferromagnetic", "kind_of_order_is_decided_in_this_method": true, "net_moment_μB_per_formula_unit": 0.0, "dimensions_of_bonding": 3, "is_polar": false, "nearest_neighbours_Å": {"Mn–S": 2.37, "Sr–S": 3.01}, "neighbours": {"Sr": "7 S at 3.01 to 3.40 Å", "Mn": "4 S at 2.37 Å [MnS₄ tetrahedron, angles 95 to 114°]", "S1": "2 Mn at 2.37 Å (175° apart) and 4 Sr at 3.04 to 3.14 Å", "S2": "2 Mn at 2.37 Å (114° apart) and 3 Sr (1 at 3.01, 1 at 3.03 and 1 at 3.40 Å)"}, "shortest_distances_of_other_pairs_Å": {"Sr–Mn": 3.55, "Mn–Mn": 3.97, "Sr–Sr": 3.98}, "lowest_mixture_of_other_formulas": [{"formula": "MnS", "space_group": "F-43m", "share_of_atoms": 0.5, "formation_energy_eV_per_atom": -1.12, "structure_is_from": "the Materials Project"}, {"formula": "SrS", "space_group": "Fm-3m", "share_of_atoms": 0.5, "formation_energy_eV_per_atom": -2.464, "structure_is_from": "the Materials Project"}], "energy_above_that_mixture_meV_per_atom": 31}, "structure": {"cell": {"a": 7.011, "b": 7, "c": 7.938, "beta": 106.7}, "sites": [["Sr", "4e", 0.2337, 0.2258, 0.0584], ["Mn", "4e", 0.2382, 0.748, 0.3108], ["S", "4e", 0.0031, 0.0007, 0.2627], ["S", "4e", 0.4294, 0.7214, 0.6096]], "relaxed_in": "r²SCAN", "before_relaxation": {"source": "a calculated one from the Alexandria database", "space_group": "P2_1/c", "cell": {"a": 7.05, "b": 7.091, "c": 7.999, "beta": 106.94}, "sites": [["Sr", "4e", 0.2311, 0.2206, 0.0576], ["Mn", "4e", 0.2416, 0.7468, 0.3129], ["S", "4e", 0.0048, 0.0013, 0.2651], ["S", "4e", 0.4337, 0.7124, 0.6128]]}}, "notes_on_the_results": {"notes": ["Through its 7 S, Sr shares faces with 2 Sr, edges with 3 Sr and 5 Mn, and corners with 6 Sr and 4 Mn. Through its 4 S, Mn shares edges with 5 Sr, and corners with 4 Sr and 4 Mn (Mn–S–Mn 114 to 175°).", "The formation energy is relative to fcc Sr (ferromagnetic in r²SCAN, unlike the real metal; the moments lower that metal by about 8 meV per Sr atom), antiferromagnetic δ-Mn (lower in r²SCAN than its usual form) and orthorhombic S₈.", "The MnS in the mixture lies 45 meV per atom below its usual form, which is in space group Fm-3m (COD 9008675).", "Without a U, the gap in r²SCAN of a compound with moments on an open d shell can be several times too narrow."]}, "run_times": {"relaxation_and_ground_state": ["The learned potential PET-OMat, first guess at the structure, which DFT may not use (16 atoms): 8 s on 4 vCPUs (AMD EPYC).", "r²SCAN single point, 6 runs (16 atoms, spin-polarised): from 16 s to 20 s (both of those: 24 k-points, light settings) on 4 vCPUs (AMD EPYC), summing to 1.8 min.", "r²SCAN single point, 12 runs (spin-polarised): from 6 s (16 atoms, 24 k-points, light settings) to 24 s (32 atoms, 60 k-points) on 16 vCPUs (AMD EPYC), summing to 2.2 min.", "r²SCAN relaxation, 2 runs (spin-polarised, 6 steps): 17 s (32 atoms, 12 k-points) and 19 s (16 atoms, 48 k-points) on 16 vCPUs (AMD EPYC).", "r²SCAN single point with band energies, 2 runs (32 atoms, 60 k-points, spin-polarised): 27 s (bands at 5 k-points) and 64 s (bands at 59 k-points) on 16 vCPUs (AMD EPYC).", "Together these used 77 vCPU-minutes."]}}